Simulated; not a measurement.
{"formula": "Sr2Pd3Cu", "space_group": "P6_3/mmc", "property": "plasma frequency and Fermi velocity", "method": {"name": "r²SCAN", "program": "The DFT code and BoltzTraP2 26.3.1", "known_error": "In our tests on 28 metals, its plasma frequencies missed the measured ones by 13% in the median and were mostly too high, most of all in the magnets Fe and FeSn, at 1.7 and 2.6 times the measured."}, "notes": ["BoltzTraP2 interpolated the bands from 8734 irreducible k-points. The sums over the Fermi surface are at 300 K, without spin–orbit coupling. The plasma frequency is Drude's, unscreened. All electrons are taken to have one mean free path λ, which isn't calculated. Correlations that make electrons heavier are left out."], "structure": {"cell": {"a": 5.625, "c": 8.732}, "sites": [["Sr", "4f", "1/3", "2/3", 0.0632], ["Pd", "6h", 0.836, 0.672, 0.25], ["Cu", "2a", 0, 0, 0]], "relaxed_in": "r²SCAN", "starting_structure": "a calculated one from the Alexandria database"}, "values": {"plasma_frequency_eV": 3.07, "rms_fermi_velocity_1e5_m_per_s": 4.54, "resistivity_times_mean_free_path_1e-16_ohm_m2": 25.2, "lowest_plasma_frequency_eV": 2.93, "highest_plasma_frequency_eV": 3.32, "resistivity_times_mean_free_path_along_best_axis_1e-16_ohm_m2": 20.4, "resistivity_times_mean_free_path_along_worst_axis_1e-16_ohm_m2": 28.6}, "ground_state": {"method": "r²SCAN", "program": "dft", "energy_above_hull_meV_per_atom": 24, "magnetic_order": "none"}, "notes_on_the_results": {"notes": ["The plasma frequency is 2.93 eV in the ab plane and 3.32 along c, with a root mean square of 3.07. On their own k-mesh, these sums have 0.35 states per eV and atom at the Fermi level.", "The resistivity times λ is 28.6 × 10⁻¹⁶ Ω m² in the ab plane and 20.4 along c, with a harmonic mean of 25.2.", "The remaining notes are on the crystal's structure and ground state.", "Another structure of this formula, one built by analogy with a form of Ca₂Pd₃Cu, in space group R-3m, lies 24 meV per atom below the crystal."]}, "run_times": {"this_property": ["r²SCAN single point with band energies (12 atoms, 245 k-points, bands at 40 k-points): 25 s on 4 vCPUs (Intel Xeon).", "r²SCAN single point with band energies, 25 runs (12 atoms, 245 k-points): from 14 s (bands at 95 k-points) to 58 s (bands at 874 k-points) on 16 vCPUs, summing to 14 min.", "BoltzTraP2, band interpolation and Boltzmann transport, 5 runs (12 atoms, 6 bands): from 3 s (40 irreducible k-points) to 11 s (1,122 irreducible k-points) on 4 vCPUs (AMD EPYC), summing to 29 s.", "BoltzTraP2, band interpolation and Boltzmann transport, 2 runs (12 atoms, 6 bands): 58 s (3,200 irreducible k-points) and 7.5 min (8,734 irreducible k-points) on 32 vCPUs (Intel Xeon).", "Together these used 8.2 vCPU-hours."]}}